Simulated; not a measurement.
{"formula": "NiIrZn2", "space_group": "P4/mmm", "property": "plasma frequency and Fermi velocity", "method": {"name": "r²SCAN", "program": "The DFT code and BoltzTraP2 26.3.1", "known_error": "In our tests on 28 metals, its plasma frequencies missed the measured ones by 13% in the median and were mostly too high, most of all in the magnets Fe and FeSn, at 1.7 and 2.6 times the measured."}, "notes": ["BoltzTraP2 interpolated the bands from 360 irreducible k-points. The sums over the Fermi surface are at 300 K, without spin–orbit coupling. The plasma frequency is Drude's, unscreened. All electrons are taken to have one mean free path λ, which isn't calculated. Correlations that make electrons heavier are left out."], "caution": "The crystal's structure or ground state is in some doubt; see the notes after the results.", "values": {"plasma_frequency_eV": 5.58, "rms_fermi_velocity_1e5_m_per_s": 7.32, "resistivity_times_mean_free_path_1e-16_ohm_m2": 12.4, "lowest_plasma_frequency_eV": 5.07, "highest_plasma_frequency_eV": 5.82, "resistivity_times_mean_free_path_along_best_axis_1e-16_ohm_m2": 11.3, "resistivity_times_mean_free_path_along_worst_axis_1e-16_ohm_m2": 15.3}, "structure": {"cell": {"a": 4.075, "c": 3.056}, "sites": [["Ni", "1a", 0, 0, 0], ["Ir", "1c", 0.5, 0.5, 0], ["Zn", "2e", 0, 0.5, 0.5]], "relaxed_in": "r²SCAN", "starting_structure": "a calculated one from the Alexandria database"}, "ground_state": {"method": "r²SCAN", "program": "dft", "energy_above_hull_meV_per_atom": 0, "magnetic_order": "none"}, "notes_on_the_results": {"notes": ["The plasma frequency is 5.82 eV in the ab plane and 5.07 along c, with a root mean square of 5.58. On their own k-mesh, these sums have 0.28 states per eV and atom at the Fermi level.", "The resistivity times λ is 11.3 × 10⁻¹⁶ Ω m² in the ab plane and 15.3 along c, with a harmonic mean of 12.4.", "The remaining notes are on the crystal's structure and ground state.", "Learned potentials relaxed some other structures of this formula and put them higher, and DFT didn't calculate them, so one may still be lower."]}, "run_times": {"this_property": ["r²SCAN single point with band energies, 3 runs (4 atoms, 882 k-points): from 9 s (bands at 150 k-points) to 14 s (bands at 320 k-points) on 4 vCPUs (AMD EPYC), summing to 35 s.", "BoltzTraP2, band interpolation and Boltzmann transport, 2 runs (4 atoms, 4 bands): 10 s (150 irreducible k-points) and 10 s (360 irreducible k-points) on 4 vCPUs (Intel Xeon).", "Together these used 3.7 vCPU-minutes."]}}